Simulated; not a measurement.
{"formula": "Mg2SeS", "space_group": "P-4m2", "property": "lattice thermal conductivity", "of": {"temperature_K": 600}, "method": {"name": "the phonons' Boltzmann equation with three-phonon, four-phonon and isotope scattering, and wave-like tunnelling between branches, on forces from r²SCAN", "program": "The DFT code, phono3py 4.13 and FourPhonon 1.3, with our own scripts for the force constants", "known_error": "In our test of r²SCAN near 300 K on 44 crystals that are bonded in three dimensions, it lay typically 13% above single crystals' measured values and 50% above polycrystals', and one in ten was off by a factor of 2."}, "notes": ["Se and S are ordered here on sites with like surroundings, over which a real sample may mix them at random. The conductivity is the ordered model's. Scattering by disorder is left out, so the disordered alloy's may be several times lower, above all where it mixes unlike masses.", "The conductivity is a mean over directions, for the perfect lattice as it is at 0 K, whether or not that survives to this temperature.", "The force constants were fitted to the forces in 128 randomly displaced supercells, with Born charges found by perturbation theory with r²SCAN.", "The strongest bonds set the cubic forces' share, which says little of a loosely held atom.", "The carriers' medians are weighted by the heat that each mode carries, and that of the free path needn't be the product of the other two. These medians follow whichever modes still carry the heat, so more scattering can raise them.", "Branches are counted from the lowest at each wavevector.", "The phonons' mesh has 3,757 wavevectors, and a listed mode's share of the heat is that of all its equivalent wavevectors together. The modes nearest Γ also stand for the longer waves that the mesh misses, so their shares, and those of the lowest frequencies, depend on the mesh. The four-phonon rates are sampled at random, so the lifetime and share of a mode that is scattered mostly that way can be far off.", "Tunnelling between branches is in the conductivity, and is left out of the shares of the heat and of the medians.", "The grains' walls are taken to scatter every phonon. The values by axis within one grain include tunnelling.", "Wavevectors q are in the reciprocal axes of the conventional cell.", "The remaining notes are on the crystal's structure and ground state.", "The gap in r²SCAN is typically 20 to 30% too narrow, by our tests."], "values": {"conductivity_W_per_m_K": 9.1, "conductivity_by_axis_W_per_m_K": {"a": 9.8, "b": 9.8, "c": 7.7}, "isotopically_pure_conductivity_W_per_m_K": 9.3, "conductivity_in_100_nm_grains_W_per_m_K": 5.9, "conductivity_by_axis_within_one_100_nm_grain_W_per_m_K": {"a": 6.5, "b": 6.5, "c": 4.5}, "frequency_below_which_heat_is_carried_in_100_nm_grains_cm-1": {"50%": 74, "90%": 151}, "percent_of_heat_by_the_lowest_three_branches_in_100_nm_grains": 74, "lattice_thermal_diffusivity_mm2_per_s": 5.5, "isochoric_heat_capacity_MJ_per_m3_K": 1.65, "heat_carriers": {"median_free_path_nm": 43, "median_speed_km_per_s": 2.9, "median_lifetime_ps": 15, "percent_of_heat_capacity_that_carries_half_the_heat": 2.3}, "frequency_below_which_heat_is_carried_cm-1": {"50%": 60, "90%": 133}, "percent_of_heat_by_frequency_cm-1": {"0 to 20": 6, "20 to 40": 20, "40 to 60": 24, "60 to 80": 19, "80 to 100": 11, "100 to 120": 7, "120 to 140": 5, "140 to 160": 3, "160 to 180": 2, "over 180": 4}, "percent_of_heat_by_branch": {"1": 27, "2": 32, "3": 23, "4": 8, "5": 6, "6": 1, "7 to 12": 2}, "modes_that_carry_the_most_heat": [{"branch": 3, "at": "q = (1/17, 0, 0)", "equivalent_wavevectors": 4, "frequency_cm-1": 26, "speed_km_per_s": 5.4, "lifetime_ps": 98, "percent_of_heat": 2.9}, {"branch": 3, "at": "q = (1/17, 0, 1/13)", "equivalent_wavevectors": 8, "frequency_cm-1": 39, "speed_km_per_s": 5.8, "lifetime_ps": 47, "percent_of_heat": 2.6}, {"branch": 3, "at": "q = (1/17, 1/17, 1/13)", "equivalent_wavevectors": 8, "frequency_cm-1": 43, "speed_km_per_s": 5.2, "lifetime_ps": 35, "percent_of_heat": 1.4}, {"branch": 1, "at": "q = (0, 0, 1/13)", "equivalent_wavevectors": 2, "frequency_cm-1": 14, "speed_km_per_s": 3.2, "lifetime_ps": 290, "percent_of_heat": 1.3}, {"branch": 2, "at": "q = (0, 0, 1/13)", "equivalent_wavevectors": 2, "frequency_cm-1": 14, "speed_km_per_s": 3.2, "lifetime_ps": 290, "percent_of_heat": 1.3}, {"branch": 2, "at": "q = (2/17, 1/17, 1/13)", "equivalent_wavevectors": 16, "frequency_cm-1": 33, "speed_km_per_s": 3.5, "lifetime_ps": 41, "percent_of_heat": 1.2}, {"branch": 2, "at": "q = (1/17, 0, 1/13)", "equivalent_wavevectors": 8, "frequency_cm-1": 17, "speed_km_per_s": 2.8, "lifetime_ps": 88, "percent_of_heat": 1.1}, {"branch": 2, "at": "q = (1/17, 1/17, 0)", "equivalent_wavevectors": 4, "frequency_cm-1": 21, "speed_km_per_s": 3.0, "lifetime_ps": 140, "percent_of_heat": 1.1}], "heat_capacity_weighted_anharmonic_linewidth_percent_of_frequency": 1.9, "cubic_forces_at_classical_thermal_displacements_percent_of_harmonic": 30, "four_phonon_percent_of_heat_carrying_phonons_scattering": 19, "tunnelling_percent_of_conductivity": 1}, "structure": {"cell": {"a": 4.106, "c": 5.797}, "sites": [["Mg", "2g", 0, 0.5, 0.2627], ["Se", "1a", 0, 0, 0], ["S", "1c", 0.5, 0.5, 0.5]], "relaxed_in": "r²SCAN", "starting_structure": "a calculated one from the Materials Project"}, "ground_state": {"method": "r²SCAN", "program": "dft", "energy_above_hull_meV_per_atom": 26, "magnetic_order": "none"}, "notes_on_the_results": {"notes": ["The conductivity would be 28% higher without four-phonon scattering, and 5% lower in the relaxation-time approximation.", "Our own correction for the longest sound waves, which phono3py's mesh samples poorly, gives 7% of the conductivity.", "By the fitted force constants, the lowest optical mode at Γ is 108 cm⁻¹, moving the atoms mostly perpendicular to c, with 40% of its kinetic energy on Mg, 32% on S and 28% on Se; and the lowest mode of the waves that double the cell, at R, is 61 cm⁻¹, moving the atoms mostly perpendicular to c, with 78% of its kinetic energy on Se and 22% on Mg. A mode can be low because its atoms are heavy, so these shares needn't show which atom is held most loosely.", "A separate calculation of its harmonic spectrum, by frozen waves, found no imaginary mode at its own wavevectors."]}, "run_times": {"this_property": ["Drawing of randomly displaced supercells: 2 s on 4 vCPUs (AMD EPYC).", "r²SCAN single point, 128 runs: from 5 s (16 atoms, 2×2×2 k-mesh) to 49 s (32 atoms, 3×3×3 k-mesh) on 4 vCPUs, summing to 31 min.", "r²SCAN single point, 4 runs: from 11 s (32 atoms, 12 k-points) to 30 s (28 atoms, 16 k-points) on 16 vCPUs (AMD EPYC), summing to 79 s.", "r²SCAN DFPT permittivity and Born charges with their ground state (4 atoms, 96 k-points, further k-points of its own for the field's response): 10 s on 4 vCPUs (Intel Xeon 6975P-C).", "phono3py and FourPhonon, phonon Boltzmann transport with three-phonon scattering and randomly sampled four-phonon processes, after a fit of force constants to given forces (4 atoms, 3,757 three-phonon q-points): 2.5 min on 16 vCPUs (AMD EPYC).", "Together these used 3.1 vCPU-hours."]}}